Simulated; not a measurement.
{"formula": "Fe5GaP", "space_group": "P4/mmm", "property": "magnetocrystalline anisotropy and orbital moments", "method": {"name": "r²SCAN with spin–orbit coupling, in the projected form, by second variation, summed by tetrahedra, without the spins' canting", "program": "dft", "known_error": "On 20 ferromagnetic metals in our tests, given their measured structures and orders, it had the measured easy direction for 16 and the anisotropy constant within a factor of two for 10, but another order can reverse its sign. r²SCAN has no unique form for spins that can tilt. On 60 random magnets with small cells, in the DFT code but with smearing, older PAW data and coarser k-meshes, the spin–orbit part in its multicollinear form, which we trust less, differed from the projected form's by a median of 21%, and had the other sign for 6."}, "notes": ["In the calculated order, spins are parallel out to 2.59 Å, and opposed in all of the Fe2–Fe2 pairs at 2.86 Å and in none of the Fe1–Fe1 pairs at 3.64 Å. An element's sites are numbered as they come in the structure. The real crystal's pattern can be another.", "Spin–orbit coupling is added to the collinear state by second variation. In r²SCAN the spin moments within atomic spheres are Fe1 ±2.61, Fe2 ±2.48, Ga ±0.14 μB.", "The anisotropy is for 0 K, and includes the dipolar energy. We haven't tested the orbital moments against measurements.", "The remaining notes are on the crystal's structure and ground state.", "r²SCAN puts the magnetic metals Cr, Fe and Co too low in energy beside many of their compounds, so one that has been made can seem unstable, most of all where that element is among its competing phases.", "r²SCAN can give a metal moments that are too large, or that the real one lacks, and can choose the wrong order."], "structure": {"cell": {"a": 3.64, "c": 6.548}, "sites": [["Fe", "1a", 0, 0, 0], ["Fe", "4i", 0, 0.5, 0.2817], ["Ga", "1c", 0.5, 0.5, 0], ["P", "1b", 0, 0, 0.5]], "relaxed_in": "r²SCAN", "starting_structure": "a calculated one from the Open Quantum Materials Database"}, "values": {"anisotropy_constant_MJ_per_m3": 0.37, "anisotropy_energy_meV_per_magnetic_atom": 0.04, "easy_axis": "c", "direction_is_clear_of_the_k_point_error": true, "orbital_moments_μB": {"spins along c": {"Fe1": 0.057, "Fe2": 0.057, "Ga": -0.002}, "spins along a": {"Fe1": 0.052, "Fe2": 0.05, "Ga": -0.001}}}, "ground_state": {"method": "r²SCAN", "program": "dft", "energy_above_hull_meV_per_atom": 79, "magnetic_order": "antiferromagnetic"}, "notes_on_the_results": {"notes": ["The easy axis is c. Spins at right angles to it, along a, cost 0.040 meV per magnetic atom more, so K = 0.370 MJ/m³, to within about 0.035 from the k-points and how they are summed.", "In meV per magnetic atom, the energy along a less that along c is made of +0.155 from spin–orbit coupling in second variation with smearing, +0.008 from removing the smearing and −0.123 from the dipolar fields between the atoms (without a sample's shape). Half the change in each element's spin–orbit energy is Fe +0.151, Ga +0.004, P −0.004. That splits what two elements cause together equally between them, and would add up to the first part if second order were exact.", "Orbital moments are means over a site's atoms, projected on orthogonalised (Löwdin) atomic orbitals, in second variation, and positive where parallel to the atom's spin.", "The dipolar part is summed over the spin density of the run without spin–orbit coupling. It leaves out each atom's field on itself, taking an atom to be all the points that lie nearest to it. With touching spheres as the atoms, it would be −0.120 meV per magnetic atom, in place of −0.123.", "In its projected form, r²SCAN sees the spin density only along the direction that is being tested, so a tilt of the spins away from that direction has no exchange field. Symmetry lets the spins cant when they lie along some of these directions. The projected form leaves out the energy of that canting, which can exceed the whole anisotropy, and reverse its sign.", "The finest k-mesh has 1,600 points. The directions' energies are summed on it by tetrahedra, which have no smearing but converge more slowly with the k-mesh. The density, the spin and orbital moments and the elements' shares have a Gaussian smearing of 0.1 eV. The PAW data and the cutoff, of 561 eV, are the defaults of the DFT code."]}, "run_times": {"this_property": ["r²SCAN single point (14 atoms, 200 k-points, spin-polarised): 28 s on 4 vCPUs (Intel Xeon).", "NumPy and SciPy, dipolar sum over the spin density: 9 s on 4 vCPUs (Intel Xeon).", "r²SCAN single point with force-theorem magnetic anisotropy, continued from the converged state (14 atoms, 200 k-points, 1,600-point k-mesh for the non-self-consistent bands, spin-polarised): 7.4 min on 4 vCPUs (Intel Xeon).", "Together these used 32 vCPU-minutes."]}}